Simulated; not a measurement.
{"formula": "VCrRh2", "space_group": "P4/mmm", "property": "relaxed structure and formation energy", "method": {"name": "r²SCAN", "program": "dft", "known_error": "On magnetic metals in our tests, it missed measured formation enthalpies by 0.08 eV per atom and volumes by 2% on average. Its competing phases and elements may have used any of our builds. Put on one zero, their energies agreed within 0.13 meV per atom in nine of ten, but about one magnetic run in fifty ended in another state."}, "notes": ["A learned potential took the relaxation's first steps, and DFT finished it. No distortion of lower symmetry was looked for, except any that an order of spins or orbitals brings, so the crystal may be unstable against one.", "The hull is built from a list of measured and predicted phases of these elements, in the same method. Most of those were relaxed by a learned potential and then loosely by DFT, which in a few left the potential's cell as it was.", "In our tests the cohesive energies of 22 transition metals missed by 0.4 eV per atom on average, and a compound carries its elements' errors in proportion.", "The states at the Fermi level are averaged over about 0.1 eV.", "The formation energy is relative to bcc V, antiferromagnetic bcc Cr and fcc Rh.", "Our list of phases has no other structure of this formula, so none was compared.", "r²SCAN puts the magnetic metals Cr, Fe and Co too low in energy beside many of their compounds, so one that has been made can seem unstable, most of all where that element is among its competing phases. In our tests, the formation energies of CoSb, Co₂P, Zr₂Co, HfCo₂, FeGe, FeSi and Cr₃Si lay about 0.1 to 0.2 eV per atom above measured ones, but those of Pt's alloys with Cr or Fe (CrPt₃, FePt, FePt₃ and Fe₃Pt) lay about as far below.", "r²SCAN can give a metal moments that are too large, or that the real one lacks, and can choose the wrong order."], "structure": {"cell": {"a": 3.875, "c": 3.584}, "sites": [["V", "1a", 0, 0, 0], ["Cr", "1c", 0.5, 0.5, 0], ["Rh", "2e", 0, 0.5, 0.5]], "relaxed_in": "r²SCAN", "before_relaxation": {"source": "a calculated one from the Alexandria database", "space_group": "P4/mmm", "cell": {"a": 3.839, "c": 3.659}, "sites": [["V", "1a", 0, 0, 0], ["Cr", "1c", 0.5, 0.5, 0], ["Rh", "2e", 0, 0.5, 0.5]]}}, "values": {"formation_energy_eV_per_atom": -0.276, "energy_above_hull_meV_per_atom": 47, "cohesive_energy_eV_per_atom": 5.04, "band_gap_eV": 0.0, "states_at_fermi_level_per_eV_per_atom": 0.67, "unenhanced_sommerfeld_coefficient_mJ_per_K2_per_mol_of_atoms": 1.58, "density_g_per_cm3": 9.53, "volume_Å3_per_atom": 13.46, "magnetic_order": "antiferromagnetic", "kind_of_order_is_decided_in_this_method": true, "net_moment_μB_per_formula_unit": 0.0, "dimensions_of_bonding": 3, "is_polar": false, "nearest_neighbours_Å": {"Cr–Rh": 2.64, "V–Rh": 2.64}, "neighbours": {"V": "8 Rh at 2.64 Å and 4 Cr at 2.74 Å [cuboctahedron]", "Cr": "8 Rh at 2.64 Å and 4 V at 2.74 Å [cuboctahedron]", "Rh": "4 V at 2.64 Å, 4 Cr at 2.64 Å and 4 Rh at 2.74 Å [cuboctahedron]"}, "shortest_distances_of_other_pairs_Å": {"V–V": 3.58, "Cr–Cr": 3.58}, "lowest_mixture_of_other_formulas": [{"formula": "VRh3", "space_group": "P6_3/mmc", "share_of_atoms": 0.5, "formation_energy_eV_per_atom": -0.424, "structure_is_from": "the Materials Project"}, {"formula": "VRh", "space_group": "Cmmm", "share_of_atoms": 0.25, "formation_energy_eV_per_atom": -0.442, "structure_is_from": "the Materials Project"}, {"formula": "Cr", "share_of_atoms": 0.25}], "energy_above_that_mixture_meV_per_atom": 47}, "notes_on_the_results": {"notes": ["The VRh₃ in the mixture lies 9 meV per atom below a measured form, which is in space group Pm-3m (COD 1523066)."]}, "run_times": {"relaxation_and_ground_state": ["The learned potential PET-OMat, first guess at the structure, which DFT may not use (4 atoms): 11 s on 4 vCPUs (AMD EPYC).", "r²SCAN single point, 2 runs (4 atoms, spin-polarised): 25 s (588 k-points, light settings) and 28 s (180 k-points) on 4 vCPUs (Intel Xeon).", "r²SCAN relaxation (4 atoms, 686 k-points, spin-polarised, 6 steps): 15 s on 4 vCPUs (Intel Xeon).", "r²SCAN relaxation, 3 runs (spin-polarised, 5 steps): from 6 s (8 atoms, 7×7×7 k-mesh) to 14 s (8 atoms, 360 k-points) on 16 vCPUs, summing to 34 s.", "r²SCAN single point, 11 runs: from 4 s (4 atoms, 588 k-points, light settings) to 48 s (8 atoms, 320 k-points, spin-polarised, light settings) on 4 vCPUs (Intel Xeon), summing to 3.6 min.", "r²SCAN single point with band energies (8 atoms, 10×10×10 k-mesh, bands at 194 k-points, spin-polarised): 33 s on 16 vCPUs (Intel Xeon).", "Together these used 37 vCPU-minutes."]}}